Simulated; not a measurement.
{"formula": "InGa7O12", "space_group": "P-1", "property": "point defect", "of": {"defect": "F on O's site", "site": ["O", "2i", 0.0561, 0.2724, 0.0384]}, "method": {"name": "HSE06 supercell at one k-point, with the atoms held where r²SCAN left them after a search in PBEsol, and corrected for its size", "program": "VASP 6.6.1, with our DFT code for the band gap and the permittivities, and pydefect 0.10.1 for the correction", "known_error": "Twenty donors' levels were 0.13 eV from measured ones on average, but the eight deeper than 0.1 eV were 0.3 off and the worst 1.2."}, "notes": ["Only the nearest neighbours are listed, so longer bonds may be left out.", "The remaining notes are on the crystal's structure and ground state.", "The gap in r²SCAN is typically 20 to 30% too narrow, by our tests."], "caution": "Some of these results are doubtful; see the notes after them.", "structure": {"cell": {"a": 7.648, "b": 7.747, "c": 8.508, "alpha": 72.23, "beta": 75.52, "gamma": 67.08}, "sites": [["In", "2i", 0.0227, 0.2895, 0.2882], ["Ga", "2i", 0.0923, 0.0959, 0.7071], ["Ga", "2i", 0.1645, 0.6662, 0.0469], ["Ga", "2i", 0.2274, 0.4593, 0.4589], ["Ga", "2i", 0.2801, 0.0402, 0.0355], ["Ga", "2i", 0.3498, 0.8414, 0.4509], ["Ga", "2i", 0.4175, 0.4071, 0.7948], ["Ga", "2i", 0.4774, 0.2107, 0.2099], ["O", "2i", 0.0352, 0.3173, 0.536], ["O", "2i", 0.0561, 0.2724, 0.0384], ["O", "2i", 0.1259, 0.8711, 0.1334], ["O", "2i", 0.1369, 0.8988, 0.6093], ["O", "2i", 0.2163, 0.4606, 0.6877], ["O", "2i", 0.2259, 0.4456, 0.2201], ["O", "2i", 0.3023, 0.0197, 0.8104], ["O", "2i", 0.3021, 0.0537, 0.2687], ["O", "2i", 0.3708, 0.6182, 0.8786], ["O", "2i", 0.3724, 0.6361, 0.3702], ["O", "2i", 0.4452, 0.2248, 0.4411], ["O", "2i", 0.4649, 0.1912, 0.973]], "relaxed_in": "r²SCAN", "starting_structure": "an ordered model of a disordered alloy, made by putting other elements into a structure from the Materials Project or the Crystallography Open Database and relaxing it with the learned potential PET-OMat"}, "values": {"host_band_gap_eV": 3.94, "stable_charges": [1, 0], "transition_levels": [{"charges": "+1/0", "above_valence_band_eV": 3.91, "below_conduction_band_eV": 0.03, "kind": "shallow donor"}]}, "ground_state": {"method": "r²SCAN", "program": "our DFT code", "energy_above_hull_meV_per_atom": 7, "magnetic_order": "none"}, "notes_on_the_results": {"notes": ["Charges from +1 to −1 were calculated, in a supercell of 120 atoms whose images lie 9.9 Å apart. There, at one mean-value k-point, away from Γ, VASP relaxed eleven defect structures with PBEsol, and then, with r²SCAN, the best at each charge that the defect held. A relaxation stops, often at its first step in the second functional, once it is predicted to gain under 4 meV more in the first or 8 meV in the second, and that gain is counted. One that runs out of steps may have up to 50 meV left. The size correction (after Kumagai and Oba) uses a static permittivity of 9.9 to 12.3 by axis. Of three sites it is on the one that is lowest at a charge of +1, by 0.25 and 0.32 eV in PBEsol. Its other charges were started only there, and on another site its levels may differ. Of the twelve sites that O has, only three were calculated.", "VASP then ran HSE06 on two of the defect's structures and on the perfect cell, with the atoms held. Those are the states that were stable in r²SCAN or might become so, and the hybrid hasn't tested any other charge. The valence-band top is the perfect cell's highest level, moved by r²SCAN's step from its k-point to the true top, and the gap of 3.9 eV is HSE06's by our DFT code.", "As the Fermi level rises through the gap, the defect's charge goes from +1 to 0. (+1/0) is shallow: no deeper state of its electron was found, and a hydrogen-like model with a calculated band mass of 0.26 free-electron masses binds it by roughly 0.03 eV. No negative state was found to be stable in the gap.", "Counting from the valence-band top, the study from r²SCAN's energies, in the same gap, has (+1/0) shallow, about 0.03 eV from the conduction-band bottom by a hydrogen-like model.", "At a charge of +1, it has 2 Ga at 1.96 to 2.17 Å and 1 In at 2.26 Å, where O had 2 Ga at 1.84 to 1.94 Å and 1 In at 2.11 Å.", "In HSE06 some of the charge is in a band at a charge of 0, so that state is left out.", "At a charge of −1 the extra electrons spread widely from each of the search's usual starting structures that settled in PBEsol, whose conduction band lies too low. So four distorted starting structures were relaxed again at a k-point where that band lies 1.12 eV higher. The lowest structure that kept those electrons localised was relaxed in r²SCAN at the usual k-point, and kept them there too.", "These further numbers aren't settled. A state at a charge of 0 isn't counted, since some of the charge is in a band. If it is counted, then by HSE06's own states, at +1 and 0, (+1/0) lies 0.38 eV inside the conduction band. The energy of so spread an electron depends on the cell. At its one k-point, the perfect crystal's lowest empty level lies 0.67 eV above the conduction-band bottom, and the electron gains up to 0.10 eV by exchange with itself.", "A shallow level's depth isn't the hybrid's own, since the model takes its mass and permittivity from the study in r²SCAN. HSE06 often makes so wide a gap too narrow, by a few tenths of an eV or, in the widest, by over 2 eV, so levels may lie further from one edge or both than is given, and one just inside the true gap may be missed."]}, "run_times": {"this_property": ["Our DFT code, r²SCAN single point (40 atoms, 3×3×3 k-mesh): 18 s on 4 vCPUs (Intel Xeon 6975P-C).", "Our DFT code, HSE06 single point (40 atoms, 3×3×3 k-mesh): 2.3 min on 32 vCPUs (AMD EPYC).", "Our DFT code, r²SCAN single point with band energies (40 atoms, 48 k-points, bands at 4 k-points): 41 s on 4 vCPUs (Intel Xeon 6975P-C).", "Our DFT code, r²SCAN DFPT Γ-point phonons, permittivity and Born charges with their ground state (40 atoms, 48 k-points, further k-points of its own for the field's response): 7.9 min on 16 vCPUs (AMD EPYC).", "pydefect, finite-size charge corrections, 12 runs: 2 to 4 s each on 4 vCPUs, summing to 32 s.", "Its runs, timed or not, include those on the perfect crystal, and the semilocal search for the defect's structures."]}}